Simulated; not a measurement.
{"formula": "NdMgSn", "space_group": "I4/mmm", "property": "Bader charges", "method": {"name": "r²SCAN, with Bader's analysis of the density", "program": "our DFT code", "known_error": "In our tests on ten compounds of lanthanides with 4f in the core, our DFT code's charge on the lanthanide was 0.03 to 0.08 e higher than VASP's, and no other element's differed by more."}, "notes": ["A Bader charge is not an oxidation state: in a salt it's usually smaller, and in an alloy it also counts how the atoms share the space.", "Our own script averages the atoms' charges, and gives any maximum of the density on a bond between two like atoms of a non-metal or metalloid to those atoms.", "Electrons between the atoms, as in an electride, count as an atom's unless the density has a maximum there.", "The values leave out spin–orbit coupling.", "The remaining notes are on the crystal's structure and ground state.", "Nd is calculated as trivalent, with its 4f electrons held in the core, so their moment and levels are left out. Its PAW file is pslibrary's, regenerated with an added f projector that was set by agreement with VASP.", "The ground state's values with spin–orbit coupling are our DFT code's without it, plus the changes that VASP finds in r²SCAN, since our DFT code can't add it with our PAW files that hold 4f electrons in the core."], "caution": "The crystal's structure or ground state is in some doubt; see the notes after the results.", "structure": {"cell": {"a": 4.501, "c": 16.217}, "sites": [["Nd", "4e", 0, 0, 0.1649], ["Mg", "4c", 0, 0.5, 0], ["Sn", "4e", 0, 0, 0.3669]], "relaxed_in": "r²SCAN", "starting_structure": "a calculated one from the Materials Project"}, "values": {"mean_charges_e": {"Nd": 1.31, "Mg": 1.06, "Sn": -2.37}, "mean_basin_volumes_Å3": {"Nd": 24.1, "Mg": 11.9, "Sn": 46.2}}, "ground_state": {"method": "r²SCAN", "program": "our DFT code", "energy_above_hull_meV_per_atom": 0, "magnetic_order_without_4f_moments": "none"}, "notes_on_the_results": {"notes": ["The remaining notes are on the crystal's structure and ground state.", "Learned potentials relaxed some other structures of this formula and put them higher, and DFT didn't calculate them, so one may still be lower."]}, "run_times": {"this_property": ["Our DFT code, r²SCAN single point with Bader charges (6 atoms, 512 k-points): 20 s on 4 vCPUs (AMD EPYC)."]}}